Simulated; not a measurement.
{"formula": "Cs3CdBr5", "space_group": "I4/mcm", "property": "Seebeck coefficient against doping and temperature", "of": {"carriers": "holes"}, "method": {"name": "Boltzmann equation at a constant relaxation time, on HSE06's bands with spin–orbit coupling, as our own script fitted them to its levels and r²SCAN's", "program": "The DFT code and BoltzTraP2 26.3.1", "known_error": "In our only tests with gaps over 1 eV in r²SCAN, on three oxides and TiCoSb, whose gaps reach 2.2 eV, it fell short of all 14 measured coefficients, typically by a third. Our checks add no k-points between the lines that a note describes, so a value can occasionally be off by several times what they show, above all where many bands cross near an edge, as in a supercell."}, "notes": ["Each mass is that of one parabolic band with as many holes and the same conductivity or Seebeck coefficient.", "The values without an axis are for grains of all orientations side by side.", "While one sign of carrier conducts, the coefficient depends on how the relaxation time changes with energy, and not on its length. The second set of values has scattering in proportion to the density of states, which in doped crystals missed measurements by more, nearly always falling short, and sometimes had the wrong sign.", "The highest power factor is sought among the dopings of 10¹⁷ to 10²¹ per cm³ that give the coefficient the carriers' own sign, and leave the Fermi level within 0.5 eV of the gap.", "Doping only moves the Fermi level in the static crystal's bands, which is crude at 10²¹ per cm³. Phonon drag and polarons are left out, and whether the crystal can be so doped or so heated isn't calculated.", "The remaining notes are on the crystal's structure and ground state.", "The gap of a halide in r²SCAN+rVV10 is typically 25 to 35% too narrow, by our tests."], "caution": "Some of these results are doubtful; see the notes after them.", "structure": {"cell": {"a": 9.419, "c": 15.826}, "sites": [["Cs", "4a", 0, 0, 0.25], ["Cs", "8h", 0.1526, 0.6526, 0], ["Cd", "4b", 0, 0.5, 0.25], ["Br", "4c", 0, 0, 0], ["Br", "16l", 0.155, 0.655, 0.3489]], "relaxed_in": "r²SCAN+rVV10", "starting_structure": "a measured one from the Crystallography Open Database"}, "values": {"net_doping_per_cm3": [1e+18, 1e+19, 1e+20, 1e+21], "seebeck_coefficient_microvolt_per_K": {"300 K": [731, 533, 336, 143], "600 K": [770, 572, 373, 170], "900 K": [785, 586, 387, 183]}, "seebeck_coefficient_with_scattering_by_density_of_states_microvolt_per_K": {"300 K": [640, 442, 249, 95], "600 K": [738, 540, 342, 150], "900 K": [771, 572, 374, 175]}, "seebeck_coefficient_by_axis_microvolt_per_K": {"a": {"300 K": [null, null, null, null], "600 K": [null, null, null, null], "900 K": [null, null, null, null]}, "c": {"300 K": [null, null, null, null], "600 K": [null, null, null, null], "900 K": [null, null, null, null]}}, "conductivity_over_relaxation_time_1e18_per_ohm_m_s": {"300 K": [null, null, null, null], "600 K": [null, null, null, null], "900 K": [null, null, null, null]}, "conductivity_over_relaxation_time_by_axis_1e18_per_ohm_m_s": {"a": {"300 K": [null, null, null, null], "600 K": [null, null, null, null], "900 K": [null, null, null, null]}, "c": {"300 K": [null, null, null, null], "600 K": [null, null, null, null], "900 K": [null, null, null, null]}}, "fermi_level_below_the_valence_band_top_eV": {"300 K": [-0.16, -0.1, -0.04, 0.03], "600 K": [-0.38, -0.26, -0.14, -0.01], "900 K": [-0.61, -0.43, -0.25, -0.06]}, "conductivity_mass_in_electron_masses": {"300 K": [null, null, null, null], "600 K": [null, null, null, null], "900 K": [null, null, null, null]}, "seebeck_mass_in_electron_masses": {"300 K": [6.3, 6.3, 6.3, 5.7], "600 K": [4.3, 4.3, 4.2, 3.7], "900 K": [3.2, 3.2, 3.1, 2.8]}, "highest_power_factor_over_relaxation_time_1e10_W_per_m_K2_s": {"300 K": null, "600 K": null, "900 K": null}, "doping_at_that_power_factor_per_cm3": {"300 K": null, "600 K": null, "900 K": null}, "seebeck_coefficient_at_that_power_factor_microvolt_per_K": {"300 K": null, "600 K": null, "900 K": null}, "gap_of_these_bands_eV": 4.21}, "ground_state": {"method": "r²SCAN+rVV10", "program": "dft", "energy_above_hull_meV_per_atom": 12, "magnetic_order": "none"}, "notes_on_the_results": {"notes": ["The holes are so heavy that they may hop rather than move in bands, which the calculation assumes.", "The bands are r²SCAN's, corrected by a fit to HSE06's own levels at 34 k-points. Near the edges the fit misses a point that is left out of it by about 1 meV, on average.", "The bands have a gap of 4.21 eV, against a gap of 3.58 eV in r²SCAN with spin–orbit coupling.", "Within 0.3 eV of their top, the valence bands have maxima at Γ (one valley), at the zone-boundary point k = (0.5, 0.5, 0) (one valley, 0.05 eV lower), at the zone-boundary point k = (0, 0, 1) (one valley, 0.05 eV lower), at Γ (one valley, 0.05 eV lower) and further off at other points. Here k is in the reciprocal axes of the conventional cell. Valleys with a barrier of under 15 meV between them count as one. Where two bands cross, the interpolation can make the crossing look like a valley.", "The sums count the calculated bands' states within 1.2 eV of the band edges, with BoltzTraP2's limit on the Fermi function's argument (fd._FD_XMAX) set to 60. For the second set, our script finds the mean squared velocity at each energy in bins of 0.005 meV, on up to eight randomly shifted k-meshes.", "BoltzTraP2 interpolated the bands from 559 k-points that symmetry leaves distinct, and misses further points near the edges by about 1 meV. The crystal's lattice planes lie up to 8.1 Å apart, so each k-point near a band edge was put on a line of 16 across the zone, at right angles to those planes. As a check, the sums were repeated with lines of half as many, with other random shifts. That changes the given tables of Seebeck coefficients and conductivities by 5% or less, with a coefficient's size taken as at least 86 μV/K and at most 500. Any that it changes by over 5%, or doesn't give, is null, as is an axis's coefficient wherever its conductivity is. So is any mass or power factor that rests on one, or itself changes by over 10%, or whose best doping isn't settled."]}, "run_times": {"this_property": ["r²SCAN single point, 2 runs (18 atoms): 13 s (16 k-points) and 20 s (75 k-points) on 4 vCPUs (AMD EPYC).", "r²SCAN single point with band energies, 2 runs (18 atoms, 16 k-points): 9 s (bands at 17 k-points) and 11 s (bands at 31 k-points) on 16 vCPUs (AMD EPYC).", "r²SCAN+SOC single point with band energies, 4 runs (18 atoms, 16 k-points): from 20 s (bands at 12 k-points) to 66 s (bands at 40 k-points) on 16 vCPUs (Intel Xeon), summing to 2.6 min.", "Gaussian-process model of a hybrid's correction to the bands, 3 runs: 1 to 2 s each on 4 vCPUs (AMD EPYC), summing to 4 s.", "HSE06+SOC single point with band energies, 3 runs (18 atoms, 2×2×2 k-mesh, light settings): from 2.2 min to 3.3 min (both of those: bands at 9 k-points) on 32 vCPUs (Intel Xeon), summing to 8.8 min.", "r²SCAN+SOC single point with band energies, 6 runs (18 atoms, 16 k-points): from 2.9 min (bands at 87 k-points) to 10 min (bands at 86 k-points) on 16 vCPUs (Intel Xeon), summing to 33 min.", "BoltzTraP2, band interpolation and Boltzmann transport, 2 runs (18 atoms, 15 bands): 12 s (267 irreducible k-points) and 17 s (559 irreducible k-points) on 4 vCPUs (AMD EPYC).", "BoltzTraP2, band interpolation and search for valleys (18 atoms, 15 bands, 44 irreducible k-points): 2 s on 4 vCPUs (AMD EPYC).", "Together these used 14 vCPU-hours."]}}